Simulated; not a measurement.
{"formula": "Pd7Ga3", "space_group": "C2/m", "property": "electric field gradients and quadrupole couplings", "method": {"name": "r²SCAN", "program": "dft", "known_error": "In our tests on 74 crystals, 83 quadrupole couplings of various elements lay typically 10% from the measured ones, and within 25% four times in five, though small ones can be far off."}, "notes": ["The gradients are for atoms at rest. Vzz is the tensor's principal value of largest size. A coupling is the size of eQVzz/h, for the isotope's tabulated quadrupole moment Q (Stone, IAEA, INDC(NDS)-0833, 2021). A site's number counts its element's sites in the structure's order."], "caution": "Some of these results are doubtful; see the notes after them.", "structure": {"cell": {"a": 13.595, "b": 4.078, "c": 5.472, "beta": 105.09}, "sites": [["Pd", "2a", 0, 0, 0], ["Pd", "4i", 0.2059, 0, 0.6385], ["Pd", "4i", 0.3736, 0, 0.1123], ["Pd", "4i", 0.4183, 0, 0.6429], ["Ga", "2c", 0, 0, 0.5], ["Ga", "4i", 0.1911, 0, 0.1643]], "relaxed_in": "r²SCAN", "starting_structure": "a calculated one from the Materials Project"}, "values": {"sites": {"Pd1": {"Vzz_1e21_V_per_m2": null}, "Pd2": {"Vzz_1e21_V_per_m2": null}, "Pd3": {"Vzz_1e21_V_per_m2": null}, "Pd4": {"Vzz_1e21_V_per_m2": null}, "Ga1": {"Vzz_1e21_V_per_m2": 5.1, "asymmetry": 0.4, "Vzz_axis": "at 85° to its shortest bond (to Pd)", "isotope": "69Ga", "quadrupole_coupling_size_MHz": 21.1, "highest_NQR_line_MHz": 10.8}, "Ga2": {"Vzz_1e21_V_per_m2": 4.19, "asymmetry": 0.03, "Vzz_axis": "at 70° to its shortest bond (to Pd)", "isotope": "69Ga", "quadrupole_coupling_size_MHz": 17.3, "highest_NQR_line_MHz": 8.67}}}, "ground_state": {"method": "r²SCAN", "program": "dft", "energy_above_hull_meV_per_atom": 1, "magnetic_order": "none"}, "notes_on_the_results": {"notes": ["In 10²¹ V/m², Vzz comes out as −6.05 (asymmetry 0.37) at Pd1, +2.73 (asymmetry 0.59) at Pd2, −4.41 (asymmetry 0.33) at Pd3 and +4.53 (asymmetry 0.98) at Pd4. That isn't given as a value, since it's what is left of large parts that cancel, on which our codes have disagreed.", "By Löwdin's projections, Ga1's p orbital along the axis of Vzz holds 0.67 electrons, and the two across it 0.71 each on average; Ga2's p orbital along the axis of Vzz holds 0.66 electrons, and the two across it 0.74 each on average. These counts move charge from anions to cations, so they compare only between sites with like neighbours, and to about 0.03 electron. So small an imbalance says little about the gradient.", "Where the asymmetry is near 1, Vzz's sign and axis say little."]}, "run_times": {"this_property": ["r²SCAN single point with electric field gradients, 2 runs (10 atoms): 34 s (1,440 k-points) and 42 s (3,087 k-points) on 16 vCPUs.", "r²SCAN single point (10 atoms, 675 k-points): 28 s on 16 vCPUs (AMD EPYC).", "Together these used 28 vCPU-minutes."]}}